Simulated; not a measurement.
{"formula": "Ti2Fe2Pt2GaAl", "space_group": "P-4m2", "property": "magnetic moments under pressure", "method": {"name": "r²SCAN, from cells of slightly less and more volume with the shape and atoms relaxed, at 0 K", "program": "dft", "known_error": "In our tests of r²SCAN on three strongly magnetic metals, the net moment's fall with pressure was within 12% of the measured one in two of them, but three times too small in YFe₂, and in 29 crystals whose d ln m/d ln V was 1 or more, another meta-GGA found no magnetic order in half, and typically differed by a factor of two in the rest."}, "notes": ["The values leave out spin–orbit coupling.", "The remaining notes are on the crystal's structure and ground state.", "r²SCAN puts the magnetic metals Cr, Fe and Co too low in energy beside many of their compounds, so one that has been made can seem unstable, most of all where that element is among its competing phases.", "r²SCAN can give a metal moments that are too large, or that the real one lacks, and can choose the wrong order."], "caution": "The crystal's structure or ground state is in some doubt; see the notes after the results.", "values": {"log_moment_slope_with_log_volume": 1.99, "hydrostatic_bulk_modulus_GPa": 175}, "structure": {"cell": {"a": 4.293, "c": 6.058}, "sites": [["Ti", "1a", 0, 0, 0], ["Ti", "1c", 0.5, 0.5, 0.5], ["Fe", "2g", 0, 0.5, 0.2476], ["Pt", "2g", 0, 0.5, 0.7448], ["Ga", "1b", 0.5, 0.5, 0], ["Al", "1d", 0, 0, 0.5]], "relaxed_in": "r²SCAN", "starting_structure": "a calculated one from the Open Quantum Materials Database"}, "ground_state": {"method": "r²SCAN", "program": "dft", "energy_above_hull_meV_per_atom": 22, "magnetic_order": "antiferromagnetic"}, "notes_on_the_results": {"notes": ["With 2% less and more volume (steps of 0.02 in ln V), and the shape and atoms relaxed, in the same magnetic order, the pressure changes by +3.67 and −3.32 GPa, which is a bulk modulus of 175 GPa. Each 1% of volume changes a by 0.34% and c by 0.31%.", "The integral of the spin density's size, which is 0.66 μB per atom, changes by −3.94% when squeezed and by +4.00% when stretched, so d ln m/d ln V is 1.99.", "The remaining notes are on the crystal's structure and ground state.", "In its magnetic order, a distortion strains the crystal by up to 0.3%, which is averaged out in the structure that is given."]}, "run_times": {"this_property": ["r²SCAN relaxation in a fixed cell, 6 runs (16 atoms, 392 k-points, spin-polarised): from 54 s (1 step) to 1.7 min (4 steps) on 16 vCPUs (AMD EPYC), summing to 8.8 min."]}}